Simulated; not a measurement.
{"step": "RhCl(CO)* → RhCl* + CO*", "face": "Rh(211)", "about": "Part of a network of reactions for the thermal atomic layer deposition of Rh on itself. The slab was cut from the crystal at rev-vdW-DF2's lattice (a = 3.811 Å), and is 8.4 Å thick, with its lowest 50% of atoms held. It has (111) terraces three atoms wide, between (100) steps. In rev-vdW-DF2's tests of this slab with Cl, CO and an adatom, a finer k-mesh than the energies' moved an energy of adsorption by up to 0.02 eV (1.3%), a wider cell (where the site was the same) by 0.006 eV (0.4%), and more held layers by 0.03 eV (1.7%), where the percentages are of those energies' mean size. The clean slab has no moment in rev-vdW-DF2, but r²SCAN+rVV10 has a magnetic state that is 2 meV an atom lower, which isn't used.", "method": "Plane-wave PAW DFT in our DFT code. rev-vdW-DF2 made the structures and vibrations, from starts that learned potentials proposed, and r²SCAN+rVV10, optB88-vdW and RPBE are single points on those structures. optB88-vdW is close kin to rev-vdW-DF2, so their agreement shows little, and RPBE has no dispersion, so it binds large fragments too weakly. A star marks what is adsorbed. Each fragment is alone in its cell on a clean face, where a film that grows is crowded and rough. Energies are electronic, with no zero-point energy unless they say so. The slab is Rh72, with its lowest 36 atoms held, in a cell of 1.07 nm² by 25 Å, with a dipole correction. Its k-mesh is 2×2 shifted for structures and 3×3 for energies, which are extrapolated from a Gaussian smearing of 0.2 eV. Each energy had a search for lower electronic states. rev-vdW-DF2's also tested for a magnet, and the other methods have spin only where it found one. Wavenumbers are with the slab held still, so by the reduced mass the stretch of a bond to one of its atoms is too low, by up to about half where that atom is much the lighter. Reactants and products are each at their lowest found, and apart, from runs that aren't among those timed here. Atoms count as bonded within 1.22 times the sum of their covalent radii plus 0.1 Å, and hollows of different stacking aren't told apart.", "search": "The learned potential PET-MAD began 18 scans and 40 guesses with the bonds half made, and refined the lowest, which it also tried at 24 other places. Another learned potential climbed from 32 copies of the lowest tops. DFT tried 3 of the lowest paths, and a lower one may exist. Moves between sites and conformers are taken to be faster than the step. One calculator jumped between all these structures, which is the likely cause of any warning on its trajectory's energy.", "known_errors": ["Against 15 barriers of small molecules on Ru, Rh, Ir and NiAl, derived from measurements (three are those of functionals that match molecular beams, one of them RPBE), the mean absolute error was 0.41 eV (46% of the mean size) in rev-vdW-DF2, 0.50 (55%) in r²SCAN+rVV10, 0.35 (39%) in optB88-vdW and 0.16 (18%) in RPBE. On average rev-vdW-DF2 put the 7 from the gas 0.56 eV (77%) too low, the 5 splittings on the surface 0.29 eV (31%) too low and the 3 recombinations 0.28 eV (22%) too high. In rev-vdW-DF2, 29 differences between them of over 0.2 eV (0.87 on average) were 58% off, and 86% had the right sign. So rev-vdW-DF2 missed our pass mark (0.2 eV and 25%, with differences under 50% off and 85% right in sign). RPBE met it. Trends between faces are barely tested. No measured case had a halogen, a precursor or a large ligand, or was on Mo or a silicide.", "In all 26 whole reactions that were checked against tabulated enthalpies (of metal halides, carbonyls and RuO₄), all four methods put the way from the gaseous precursor to the film too far uphill, by a mean 1.6 to 1.9 eV a molecule (47% to 57% of the mean size). Their spread doesn't show this error, and how it's shared among the steps is unknown.", "A random 162 steps were searched again on PET-MAD alone, about three times as hard and from another seed. In rev-vdW-DF2 its top was over 0.1 eV lower (about 14% of a typical barrier) in 24, and that much higher in 11. Only 10 of the lower ones were converged saddles that lead to the products, and those were at most 0.5 eV lower.", "As a test of the program alone, VASP made r²SCAN+rVV10 single points on the same structures for 1099 steps of smaller fragments without spin. Its barriers differed from our DFT code's by a mean 0.004 eV (0.6% of their mean size), and by at most 0.03."], "outcome": "The top is a saddle that was converged on DFT's forces, with a negative curvature along its mode. DFT relaxations from its two sides gave the structures before and after it. Those could stop at 0.05 eV/Å, so either may be a shelf and no true minimum.", "top_above_the_reactants_eV": {"rev-vdW-DF2": 0.28, "r²SCAN+rVV10": 0.3, "optB88-vdW": 0.22, "RPBE": 0.23, "range": "0.08 eV, 31% of their mean size (0.08 eV without RPBE)"}, "reaction_energy_eV": {"rev-vdW-DF2": -0.15, "r²SCAN+rVV10": -0.14, "optB88-vdW": -0.16, "RPBE": -0.23, "range": "0.09 eV, 53% of their mean size (0.02 eV without RPBE)", "signs": "agree"}, "rates": {"about": "By transition-state theory, at kT/h over the highest in free energy of the top and the two sides, with no tunnelling, diffusion or count of equivalent paths. Where two fragments meet, a constant is per site, and is to be multiplied by both coverages. The adsorbate's atoms vibrate harmonically on a rigid slab, with imaginary modes and those under 50 cm⁻¹ raised to that, which understates the entropy of what is loosely bound.", "°C": [200, 300, 400], "forward": {"rev-vdW-DF2_zero_point_change_to_the_top_eV": -0.01, "rev-vdW-DF2_prefactor_over_the_top_at_300_°C_per_s": "9.1e+12", "log10_rate_constant_per_s": {"rev-vdW-DF2": [10.1, 10.6, 11.0], "r²SCAN+rVV10": [9.9, 10.4, 10.8], "optB88-vdW": [10.7, 11.1, 11.4], "RPBE": [10.6, 11.1, 11.4], "range": [0.8, 0.7, 0.6], "range_without_RPBE": [0.8, 0.7, 0.6]}}, "backward": {"rev-vdW-DF2_zero_point_change_to_the_top_eV": 0.0, "rev-vdW-DF2_prefactor_over_the_top_at_300_°C_per_s": "6.4e+12", "log10_rate_constant_per_s": {"rev-vdW-DF2": [8.3, 9.1, 9.7], "r²SCAN+rVV10": [8.2, 9.0, 9.6], "optB88-vdW": [8.8, 9.5, 10.0], "RPBE": [8.0, 8.8, 9.4], "range": [0.8, 0.7, 0.6], "range_without_RPBE": [0.6, 0.5, 0.4]}}}, "in_rev-vdW-DF2": {"apart": {"RhCl(CO)*": "Rh to 5 Rh; C to 1 Rh; Cl to 2 Rh", "RhCl*": "Rh to 5 Rh; Cl to 2 Rh", "CO*": "C to 2 Rh"}, "along_the_path": {"before": {"eV_against_the_top_on_the_structures_mesh": -0.15, "parting_Rh1–C2_Å": 2.01, "bonded": "Rh to 5 Rh; C to 1 Rh; Cl to 1 Rh"}, "top": {"eV_against_the_top_on_the_structures_mesh": 0.0, "parting_Rh1–C2_Å": 2.57, "bonded": "Rh to 5 Rh; C to 1 Rh; Cl to 1 Rh"}, "after": {"eV_against_the_top_on_the_structures_mesh": -0.04, "parting_Rh1–C2_Å": 3.17, "bonded": "Rh to 5 Rh; C to 1 Rh; Cl to 1 Rh"}}, "at_the_top": {"bonds_to_the_slab_Å": {"Rh1–Rh(s)": [2.55, 2.61, 2.67, 2.7, 2.72], "C2–Rh(s)": [1.85], "Cl4–Rh(s)": [2.44]}, "own_bonds_Å": {"C2–O3": 1.16, "Rh1–Cl4": 2.34}, "bader_charge_e": -0.41, "bader_charges_e": {"Rh1": 0.18, "C2": 0.89, "O3": -1.09, "Cl4": -0.39}, "work_function_eV": {"clean": 5.15, "with_it": 5.43}, "d_band_centre_of_the_bonded_atoms_when_clean_eV": -1.78, "largest_move_of_a_slab_atom_Å": 0.16, "wavenumbers_cm-1": "77i 33 63 101 119 150 181 246 267 357 433 1928", "structure_Å": "Rh1 0.00 0.00 0.80; C2 -2.29 -0.30 1.93; O3 -2.23 -0.05 3.06; Cl4 2.23 -0.03 1.52; Rh(s) -1.15 1.04 -1.38; Rh(s) 0.95 -0.71 -1.45; Rh(s) 1.27 1.87 -0.71; Rh(s) -2.53 -0.67 0.13; Rh(s) -0.45 -2.44 0.01; Rh(s) 3.36 0.13 -0.63"}}, "run_times": ["a search for a fragment's poses with the learned potential PET-MAD (76 atoms): 714 s on 16 vCPUs (AMD EPYC).", "a search for a step's saddles with the learned potential PET-MAD (76 atoms): 418 s on 16 vCPUs (AMD EPYC).", "rev-vdW-DF2 search for a saddle and its ends in our DFT code, with the learned potential PET-MAD choosing the steps, 2 runs (76 atoms): 892 to 1,231 s each on 16 vCPUs (AMD EPYC, Intel Xeon).", "rev-vdW-DF2 relaxation of a slab in our DFT code (72 atoms): 34 s on 16 vCPUs (AMD EPYC).", "rev-vdW-DF2 single point on a slab in our DFT code, with a search for lower electronic states, 3 runs (72 to 76 atoms): 25 to 363 s each on 16 vCPUs (AMD EPYC).", "r²SCAN+rVV10 single point on a slab in our DFT code, with a search for lower electronic states, 2 runs (72 to 76 atoms): 122 to 212 s each on 16 vCPUs (AMD EPYC, Intel Xeon).", "optB88-vdW single point on a slab in our DFT code, with a search for lower electronic states, 2 runs (72 to 76 atoms): 38 to 107 s each on 16 vCPUs (AMD EPYC, Intel Xeon).", "RPBE single point on a slab in our DFT code, with a search for lower electronic states, 2 runs (72 to 76 atoms): 29 to 35 s each on 16 vCPUs (AMD EPYC).", "searches for saddles and their ends with a learned potential, and not DFT (76 atoms): 60 s on one shared H100.", "rev-vdW-DF2 force constants of an adsorbate by finite differences in our DFT code (76 atoms): 628 s on 16 vCPUs (Intel Xeon)."]}